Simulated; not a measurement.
{"film": "amorphous HfAl₂O₅", "guest": "Ga", "charge": "+3", "method": "Plane-wave PAW DFT in our DFT code, at Γ, in fixed periodic cells with one added atom of the guest. Many starts were proposed by a learned potential, and r²SCAN found every structure here, with a cutoff of 330 eV, coarse grids and a held total spin. Energies are single points at those structures, with a free spin and the program's search for lower electronic states, in r²SCAN, r²SCAN+rVV10 and PBEsol at 570 eV, and in HSE06 and DD-PBE0 at 510 eV. (The cutoffs are smooth, and the program's warnings quote their upper ends, 10% higher.) Another method may prefer another site, spin or path than r²SCAN's. DD-PBE0 is PBE0 with 1/ε∞ of exact exchange, here 0.3. A full shell with a wide gap was tested for a magnetic state only in r²SCAN. There is no spin–orbit coupling, and no thermal or zero-point term. A cell's highest filled and lowest empty Kohn–Sham levels are given where they lie at the guest, shifted for its images, which can put them outside the gap.", "cells": "The film is modelled by 6 periodic cells, with no surface, which were chosen from 8 for a low energy and a wide gap. First the learned potential PET-MAD-S 1.6 quenched them from the melt at a median rate of about 70 K/ps, with springs to keep hot anions from pairing. r²SCAN, in an earlier build of our DFT code, then aged each by keeping whichever of over 100 local disturbances lowered it, and r²SCAN+rVV10 relaxed it to zero stress. This record uses 2 of them.", "check_against_measurements": "This film and charge haven't been checked. In the method's main check, which it missed, singly charged ions' barriers in SiO₂ and As₂Se₃ were about a quarter too low. Six looser comparisons were from 56% too low to 31% too high, and four disputed or doubtful measurements were missed by factors of 2 to 9.", "known_errors": "Cells' barriers scatter by a median 21% of their mean. A missed chain leaves a barrier too high, and a missed site too low. Searched twice as hard from another seed, 11 barriers under 2.8 eV moved by a mean of 7% (37% at worst). Higher ones are usually too high: 11 moved by a mean of 12% (39% at worst), mostly downwards. The RPA, at r²SCAN's structures, differed from 113 full shells' barriers by a mean of 4%, and VASP's r²SCAN from 14 barriers by 1%. In cells four times as large, 9 barriers at charge +1 moved by a mean of 1.4%, and 3 other saddles weren't found again. Real films have rarer and deeper traps, and other defects, than a few small cells do.", "film_alone": {"atoms_in_a_cell": {"Al": 28, "Hf": 14, "O": 70}, "density_g_per_cm3": 5.83, "r²SCAN_permittivity_at_Γ_as_a_median_of_three_cells": {"static": 13.56, "optical": 3.38}, "gap_at_Γ_eV": {"r²SCAN": 4.77, "r²SCAN+rVV10": 4.72, "PBEsol": 4.12, "HSE06": 5.89, "DD-PBE0": 7.15}}, "definitions": "A cell's barrier is the highest top on the lowest chain of hops found that takes the guest from its lowest site to a site at least 10 Å away, and counts from the lowest site. The search, in r²SCAN, pulled the guest from the low sites in many directions, ran elastic bands between some of them, converged the saddles that mattered, and relaxed to both sides of each. The other methods were run only at the first site and r²SCAN's one or two highest tops, so they can miss their own highest. It's that atom's own barrier, with no field and no other defect. The charge is the whole cell's, and the barrier has no correction for its images. The film's strain energy is that of its atoms as they stand, with the guest taken away, over the untouched film. Its lasting change compares the last site with the first, each emptied and relaxed. Two of the film's atoms count as bonded up to 0.33 Å over their covalent radii's sum, unless both are Si, Ge, B or P and they share two or more N, O or C neighbours. A bond is listed as broken or made only if their distance also changes by over 0.5 Å, and a metal's contacts with metals, Si or Ge aren't listed.", "this_charge's_mean_energy_over_the_stablest_at_mid-gap_eV": {"r²SCAN": 0.0, "HSE06": 0.0}, "methods_spread_percent_of_r²SCAN's": 14, "methods_agree_on_the_cells'_order": true, "rates": {"about": "log₁₀ of the rate a second of such a move, from each method's mean barrier, with an assumed prefactor of 10¹³ a second, no field, and the film and the charge unchanged. An error of 0.2 eV is 1.5 powers of ten at 400 °C.", "100 °C": {"r²SCAN": -29.9, "r²SCAN+rVV10": -29.7, "PBEsol": -25.5, "HSE06": -30.6, "DD-PBE0": -31.3, "r²SCAN's_slowest_and_fastest_cells": [-34.7, -25.1]}, "400 °C": {"r²SCAN": -10.8, "r²SCAN+rVV10": -10.7, "PBEsol": -8.3, "HSE06": -11.2, "DD-PBE0": -11.6, "r²SCAN's_slowest_and_fastest_cells": [-13.4, -8.1]}}, "by_cell": {"cell 1": {"search": "11 paths that a learned potential proposed, 389 pulls and 15 bands met 222 sites and 72 converged saddles, in 18,090 force calls, of which the last 2,071 gained little or nothing.", "r²SCAN": {"lowest_site": {"film's_bonds_changed": {"broken": {"Al–O": 13, "Hf–O": 4}, "made": {"Al–O": 7, "Hf–O": 6}}, "neighbours_Å": "O 1.82, O 1.83, O 1.84, O 1.88", "guest's_Bader_charge_e": 1.95, "cell's_moment_μB": 0, "film's_strain_energy_eV": 5.28, "atoms_within_3.6_Å_of_the_guest_xyz": "O 0.21 1.46 -1.08; O 1.74 -0.23 0.50; O -1.04 -0.17 1.51; O -1.32 -0.92 -0.98; Al 1.76 -1.69 1.51; Al -1.94 -1.77 1.25; O 0.63 -2.79 0.71; Al -0.92 -0.69 -2.75; O -1.04 2.58 1.10; Al -3.00 -0.08 -0.92; Hf 2.84 1.28 -0.73; O 1.88 2.49 0.76; Hf -1.25 1.43 2.69; Al -0.66 1.92 -2.67; O -2.16 0.90 -2.41; O 0.65 -1.62 -2.92; Hf 0.31 3.51 -0.27"}, "highest_top": {"distance_from_the_lowest_site_Å": 3.9, "film's_bonds_changed_since_then": {"broken": {"Al–O": 7, "Hf–O": 1}, "made": {"Al–O": 5, "Hf–O": 1}}, "neighbours_Å": "O 1.87, O 1.87, O 1.88, O 1.98, O 2.39", "guest's_Bader_charge_e": 1.94, "cell's_moment_μB": 0, "film's_strain_energy_eV": 5.38, "atoms_within_3.6_Å_of_the_guest_xyz": "O -0.38 0.12 -1.83; O -1.38 -1.25 0.21; O 0.84 1.65 0.34; O 0.83 -0.87 1.57; O -1.74 1.62 0.33; Al -1.08 -1.49 -1.55; Al 0.93 0.99 2.15; O 0.47 -2.30 -1.29; Al -0.53 2.68 -0.36; O 2.66 -1.19 -0.37; O -0.75 0.89 2.75; Hf -0.76 -2.60 1.65; O 2.09 0.86 -2.55; Al 1.93 -2.90 -0.19; O 3.04 0.70 1.61; O -0.83 2.75 -2.09; Al 2.93 -0.63 -1.99"}, "hops": [{"top_eV": 2.18, "top_is": "the highest point of a pull or a band, as no saddle converged", "neighbours_at_the_top_Å": "O 1.80, O 1.81, O 1.84, O 1.90", "next_site_eV": 0.57, "neighbours_there_Å": "O 1.85, O 1.87, O 1.97, O 2.06, O 2.12, O 2.14", "guest_moves_Å": 1.3, "film's_largest_move_Å": 2.0}, {"top_eV": 2.82, "neighbours_at_the_top_Å": "O 1.87, O 1.87, O 1.88, O 1.98, O 2.39", "next_site_eV": 1.0, "neighbours_there_Å": "O 1.87, O 1.91, O 2.04, O 2.04, O 2.10, O 2.11", "guest_moves_Å": 3.6, "film's_largest_move_Å": 1.4, "lesser_sites_passed": 3}, {"top_eV": 2.67, "neighbours_at_the_top_Å": "O 1.88, O 1.91, O 1.94, O 1.99, O 2.06, O 2.40", "next_site_eV": 1.15, "neighbours_there_Å": "O 1.82, O 1.82, O 1.89, O 1.95", "guest_moves_Å": 5.2, "film's_largest_move_Å": 2.4, "lesser_sites_passed": 6}, {"top_eV": 1.69, "neighbours_at_the_top_Å": "O 1.77, O 1.80, O 1.86, O 1.94", "next_site_eV": 0.87, "neighbours_there_Å": "O 1.83, O 1.89, O 1.90, O 2.04, O 2.08", "guest_moves_Å": 2.0, "film's_largest_move_Å": 1.1, "lesser_sites_passed": 1}, {"top_eV": 2.21, "neighbours_at_the_top_Å": "O 1.83, O 1.86, O 1.89, O 1.92", "next_site_eV": 0.88, "neighbours_there_Å": "O 1.83, O 1.87, O 1.88, O 1.89", "guest_moves_Å": 4.6, "film's_largest_move_Å": 1.6, "lesser_sites_passed": 3}, {"top_eV": 1.67, "neighbours_at_the_top_Å": "O 1.83, O 1.91, O 1.97, O 2.03", "next_site_eV": 1.56, "neighbours_there_Å": "O 1.90, O 1.92, O 1.94, O 1.94", "guest_moves_Å": 2.8, "film's_largest_move_Å": 1.4, "lesser_sites_passed": 3}], "film's_bonds_changed_at_the_end": {"broken": {"Al–O": 7, "Hf–O": 1}, "made": {"Al–O": 9}}, "lasting_change_in_the_film_eV": -0.97}}, "cell 2": {"search": "9 paths that a learned potential proposed, 1295 pulls and 37 bands met 577 sites and 148 converged saddles, in 59,831 force calls, of which the last 9,698 gained little or nothing. It had gone on from a lower site that was found after it first ended.", "r²SCAN": {"lowest_site": {"film's_bonds_changed": {"broken": {"Al–O": 13, "Hf–O": 13}, "made": {"Al–O": 12, "Hf–O": 11}}, "neighbours_Å": "O 1.84, O 1.87, O 1.90, O 1.92", "guest's_Bader_charge_e": 1.99, "cell's_moment_μB": 0, "film's_strain_energy_eV": 4.73, "atoms_within_3.6_Å_of_the_guest_xyz": "O 0.84 -1.58 0.45; O -0.56 0.75 1.62; O 1.26 0.89 -1.11; O -1.78 -0.40 -0.60; O 2.09 0.62 1.43; O 0.20 -1.62 -2.34; Al 0.85 1.61 2.32; Al 2.84 0.82 -0.20; O -1.24 1.91 -1.99; Al -0.33 -2.78 1.19; Al 1.04 -2.65 -1.15; Al -2.64 1.01 -1.46; Al -2.98 -1.59 0.09; O -0.51 -3.35 -0.52; O -2.12 -2.44 1.35; Hf 0.68 2.00 -2.85; O 1.20 3.12 1.24; O -0.14 -2.13 2.89"}, "highest_top": {"distance_from_the_lowest_site_Å": 8.5, "film's_bonds_changed_since_then": {"broken": {"Al–O": 4, "Hf–O": 8}, "made": {"Al–O": 7, "Hf–O": 10}}, "neighbours_Å": "O 1.78, O 1.84, O 1.85, O 2.25", "guest's_Bader_charge_e": 1.92, "cell's_moment_μB": 0, "lowest_empty_level": {"over_the_film's_valence_edge_eV": 3.31, "share_on_the_guest": 0.24}, "film's_strain_energy_eV": 5.2, "atoms_within_3.6_Å_of_the_guest_xyz": "O -1.00 0.74 -1.28; O 1.09 -1.39 -0.53; O -0.36 -0.69 1.68; O 0.77 2.07 0.44; Al -0.70 2.36 -0.56; Al 1.47 -1.62 1.54; O -1.53 -2.25 -0.27; O -1.71 1.87 1.06; Al -1.41 0.80 2.47; Al -0.15 -2.66 -1.33; O 2.68 -0.30 1.42; Al -1.21 -2.50 1.53; O -0.91 -1.66 -2.71; Al -1.61 0.34 -2.99; O 0.59 2.73 -2.02; O 0.59 -3.15 1.27; Al 2.50 -2.00 -1.63"}, "hops": [{"top_eV": 3.25, "neighbours_at_the_top_Å": "O 1.84, O 1.89, O 1.93, O 2.02", "next_site_eV": 2.16, "neighbours_there_Å": "O 1.80, O 1.82, O 1.92, O 1.94", "guest_moves_Å": 3.8, "film's_largest_move_Å": 1.1, "lesser_sites_passed": 2}, {"top_eV": 2.78, "neighbours_at_the_top_Å": "O 1.77, O 1.82, O 1.84", "next_site_eV": 2.11, "neighbours_there_Å": "O 1.83, O 1.86, O 1.87, O 1.99", "guest_moves_Å": 0.6, "film's_largest_move_Å": 1.0, "lesser_sites_passed": 2}, {"top_eV": 3.14, "neighbours_at_the_top_Å": "O 1.83, O 1.96, O 2.03, O 2.05, O 2.46", "next_site_eV": 1.52, "neighbours_there_Å": "O 1.81, O 1.87, O 1.95, O 1.96", "guest_moves_Å": 2.8, "film's_largest_move_Å": 1.5, "lesser_sites_passed": 5}, {"top_eV": 2.79, "neighbours_at_the_top_Å": "O 1.76, O 1.82, O 1.84, O 2.07, O 2.38", "next_site_eV": 1.79, "neighbours_there_Å": "O 1.79, O 1.80, O 1.88, O 1.88", "guest_moves_Å": 4.1, "film's_largest_move_Å": 2.5, "lesser_sites_passed": 3}, {"top_eV": 2.54, "top_is": "a site with next to no barrier beside it", "neighbours_at_the_top_Å": "O 1.83, O 1.90, O 1.90, O 2.02, O 2.05", "next_site_eV": 1.86, "neighbours_there_Å": "O 1.79, O 1.80, O 1.87, O 1.95", "guest_moves_Å": 0.3, "film's_largest_move_Å": 0.7, "lesser_sites_passed": 1}, {"neighbours_at_the_top_Å": "O 1.78, O 1.84, O 1.85, O 2.25", "next_site_eV": 2.89, "neighbours_there_Å": "O 1.84, O 1.85, O 1.86, O 1.95", "guest_moves_Å": 3.0, "film's_largest_move_Å": 2.5, "lesser_sites_passed": 6}], "film's_bonds_changed_at_the_end": {"broken": {"Al–O": 3, "Hf–O": 7}, "made": {"Al–O": 3, "Hf–O": 8}}, "lasting_change_in_the_film_eV": -0.93}}}, "run_times": ["further relaxations at one charge, in r²SCAN at the searches' cutoff, in our DFT code, 2 runs (113 atoms): 71 to 90 s each on one H100.", "a stretch of the search for hops, in r²SCAN at the searches' cutoff, in our DFT code, 10 runs (113 atoms): 366 to 2,923 s each on one H100.", "searches for saddles and their ends with a learned potential, and not DFT, 6 runs (113 atoms): 320 to 713 s each on one shared H100.", "saddles from proposed paths, in r²SCAN at the searches' cutoff, in our DFT code, 3 runs (113 atoms): 94 to 260 s each on one H100.", "bands that could complete a lower chain, in r²SCAN at the searches' cutoff, in our DFT code, 5 runs (113 atoms): 31 to 51 s each on one H100.", "single points in r²SCAN, with the search for lower states, in our DFT code, 9 runs (112 to 113 atoms): 213 to 552 s each on 8 vCPUs (AMD EPYC 9755).", "single points in r²SCAN, then r²SCAN+rVV10, then PBEsol, with the search for lower states, in our DFT code, 5 runs (113 atoms): 125 to 204 s each on 8 vCPUs (AMD EPYC 9755).", "single points in HSE06, then DD-PBE0, with the search for lower states, in our DFT code, 5 runs (113 atoms): 18 to 19 s each on one H100.", "relaxations of the film with the guest taken out, in r²SCAN at the searches' cutoff, in our DFT code, 3 runs (112 atoms): 331 to 635 s each on 4 vCPUs (AMD EPYC 9755)."]}